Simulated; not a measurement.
{"formula": "FeNiIr4Ga2", "space_group": "P4/mmm", "property": "Mössbauer parameters", "of": {"nucleus": "193Ir"}, "method": {"name": "r²SCAN", "program": "dft", "known_error": "These runs use the DFT code's usual PAW data, as the ground state did."}, "notes": ["The hyperfine field rests on the calculated magnetic order, leaves out its orbital and dipolar parts, which can be as large, and isn't given as a value. It has hardly been tested at this nucleus, and may be several times off.", "Spin–orbit coupling is left out, which can move the gradients at and beside Ir. In our tests it moved some heavy elements' by next to nothing, and Bi's in Bi₂Se₃ by over half.", "The gradients are those of the magnetic state, whose order, uneven filling of the orbitals or slight distortion can give a site a gradient or an asymmetry that the structure's symmetry forbids.", "Where the asymmetry is near 1, the signs and Vzz's axis say little.", "The remaining notes are on the crystal's structure and ground state.", "r²SCAN puts the magnetic metals Cr, Fe and Co too low in energy beside many of their compounds, so one that has been made can seem unstable, most of all where that element is among its competing phases.", "r²SCAN can give a metal moments that are too large, or that the real one lacks, and can choose the wrong order."], "structure": {"cell": {"a": 4.241, "c": 5.978}, "sites": [["Fe", "1a", 0, 0, 0], ["Ni", "1d", 0.5, 0.5, 0.5], ["Ir", "4i", 0, 0.5, 0.251], ["Ga", "1b", 0, 0, 0.5], ["Ga", "1c", 0.5, 0.5, 0]], "relaxed_in": "r²SCAN", "starting_structure": "a calculated one from the Open Quantum Materials Database"}, "values": {"sites": {"Ir": {"isomer_shift_mm_per_s": -0.85, "quadrupole_splitting_mm_per_s": 0.07, "Vzz_1e21_V_per_m2": 0.4, "asymmetry": 0.98, "contact_hyperfine_field_T": null}}}, "ground_state": {"method": "r²SCAN", "program": "dft", "energy_above_hull_meV_per_atom": 8, "magnetic_order": "ferromagnetic"}, "notes_on_the_results": {"notes": ["The parameters are for atoms at rest. Velocities are for the γ ray of 73 keV. The splitting has the sign of eQVzz, for the ground level's tabulated quadrupole moment Q of +751 mb (Stone, IAEA, INDC(NDS)-0833, 2021).", "At Ir, a coarser mesh of k-points changes the quadrupole splitting by 0.01 mm/s.", "At Ir the asymmetry is so near 1 that the quadrupole splitting and Vzz have no sign.", "At Ir the calculation gives a contact hyperfine field of −69.9 T, counted as positive along the crystal's net spin moment.", "By Löwdin's projections in the DFT code, Ir's d orbitals hold 8.14 electrons, and dxy + dx²−y² − (dxz + dyz)/2 − dz² is 0.00, with z along the axis of Vzz. These counts move charge from anions to cations, so they compare only between sites with like neighbours, and to about 0.03 electron. A positive imbalance makes Vzz more positive, but uneven p orbitals, which aren't counted, often outweigh it.", "The isomer shift is against Ir metal, from the density at the nucleus by a straight line that is fitted to the measured shifts of 7 sites. So few sites make the known error itself unsure, and five of them are complex ions, which we calculated in salts of our own choice."]}, "run_times": {"this_property": ["r²SCAN single point with electric field gradients (8 atoms, 3,528 k-points, spin-polarised): 41 s on 16 vCPUs (Intel Xeon).", "r²SCAN single point with electric field gradients on a coarser k-mesh as a check (8 atoms, 1,694 k-points, spin-polarised): 2.8 min on 4 vCPUs (Intel Xeon).", "r²SCAN single point (8 atoms, 810 k-points, spin-polarised): 82 s on 4 vCPUs (AMD EPYC).", "Together these used 28 vCPU-minutes."]}}